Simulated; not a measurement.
{"formula": "BaAg3As2", "space_group": "C2/m", "property": "Bader charges", "method": {"name": "r²SCAN, with Bader's analysis of the density", "program": "our DFT code", "known_error": "In our tests on over 100 crystals, our DFT code's and VASP's mean charges of an element differed by 0.01 e in the median, and by about 0.3 e at most, in perchlorates, where our DFT code's match a calculation with all the electrons."}, "notes": ["Sites are numbered by element in the order of the structure's list, and are given only where an element's atoms differ by 0.05 e or more.", "A Bader charge is not an oxidation state: in a salt it's usually smaller, and in an alloy it also counts how the atoms share the space.", "Our own script averages the atoms' charges, and gives any maximum of the density on a bond between two like atoms of a non-metal or metalloid to those atoms.", "Electrons between the atoms, as in an electride, count as an atom's unless the density has a maximum there."], "values": {"mean_charges_e": {"Ba": 1.33, "Ag": 0.04, "As": -0.73}, "charges_of_unlike_sites_e": {"As1": -0.78, "As2": -0.68}, "mean_basin_volumes_Å3": {"Ba": 26.8, "Ag": 19.6, "As": 25.4}}, "structure": {"cell": {"a": 16.711, "b": 4.468, "c": 8.042, "beta": 114.81}, "sites": [["Ba", "4i", 0.1468, 0, 0.0664], ["Ag", "4i", 0.0474, 0, 0.3858], ["Ag", "4i", 0.3106, 0, 0.5544], ["Ag", "4i", 0.4065, 0, 0.3329], ["As", "4i", 0.1929, 0, 0.6979], ["As", "4i", 0.4801, 0, 0.8249]], "relaxed_in": "r²SCAN", "starting_structure": "a calculated one from the Alexandria database"}, "ground_state": {"method": "r²SCAN", "program": "our DFT code", "energy_above_hull_meV_per_atom": 20, "magnetic_order": "none"}, "run_times": {"this_property": ["Our DFT code, r²SCAN single point with Bader charges (12 atoms, 384 k-points): 24 s on 16 vCPUs (AMD EPYC)."]}}